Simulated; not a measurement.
{"formula": "Ba2Ru2Ga5", "space_group": "P4/mmm", "property": "electric field gradients and quadrupole couplings", "method": {"name": "r²SCAN", "program": "dft", "known_error": "In our tests on 74 crystals, 83 quadrupole couplings of various elements lay typically 10% from the measured ones, and within 25% four times in five, though small ones can be far off."}, "notes": ["The gradients are for atoms at rest. Vzz is the tensor's principal value of largest size. A coupling is the size of eQVzz/h, for the isotope's tabulated quadrupole moment Q (Stone, IAEA, INDC(NDS)-0833, 2021). A site's number counts its element's sites in the structure's order."], "caution": "Some of these results are doubtful; see the notes after them.", "values": {"sites": {"Ba1": {"Vzz_1e21_V_per_m2": 1.16, "asymmetry": 0.0, "isotope": "137Ba", "quadrupole_coupling_size_MHz": 6.63, "highest_NQR_line_MHz": 3.32}, "Ba2": {"Vzz_1e21_V_per_m2": -0.53, "asymmetry": 0.0, "isotope": "137Ba", "quadrupole_coupling_size_MHz": 3.02, "highest_NQR_line_MHz": 1.51}, "Ru": {"Vzz_1e21_V_per_m2": 2.19, "asymmetry": 0.0, "isotope": "101Ru", "quadrupole_coupling_size_MHz": 24.3, "highest_NQR_line_MHz": 7.3}, "Ga1": {"Vzz_1e21_V_per_m2": -21.5, "asymmetry": 0.0, "Vzz_axis": "along c (towards a neighbouring Ru)", "isotope": "69Ga", "quadrupole_coupling_size_MHz": 88.9, "highest_NQR_line_MHz": 44.5}, "Ga2": {"Vzz_1e21_V_per_m2": -19.4, "asymmetry": 0.3, "Vzz_axis": "at right angles to c (towards a neighbouring Ru)", "isotope": "69Ga", "quadrupole_coupling_size_MHz": 80.2, "highest_NQR_line_MHz": 40.7}}}, "structure": {"cell": {"a": 4.755, "c": 10.395}, "sites": [["Ba", "1a", 0, 0, 0], ["Ba", "1b", 0, 0, 0.5], ["Ru", "2h", 0.5, 0.5, 0.2249], ["Ga", "1c", 0.5, 0.5, 0], ["Ga", "4i", 0, 0.5, 0.2505]], "relaxed_in": "r²SCAN", "starting_structure": "a calculated one from the Alexandria database"}, "ground_state": {"method": "r²SCAN", "program": "dft", "energy_above_hull_meV_per_atom": 52, "magnetic_order": "none"}, "notes_on_the_results": {"notes": ["By Löwdin's projections, Ga1's p orbital along the axis of Vzz holds 0.80 electrons, and the two across it 0.57 each on average; Ga2's p orbital along the axis of Vzz holds 0.83 electrons, and the two across it 0.59 each on average. These counts move charge from anions to cations, so they compare only between sites with like neighbours, and to about 0.03 electron. In our tests such counts followed large changes of a gradient, but not always those of about 10%.", "At Ba1, Ba2 and Ru, a coarser mesh of k-points may change the gradient by up to a quarter, or by 0.04 × 10²¹ V/m² where it is small."]}, "run_times": {"this_property": ["r²SCAN single point with electric field gradients (9 atoms, 1,690 k-points): 10 s on 16 vCPUs (AMD EPYC).", "r²SCAN single point with electric field gradients (9 atoms, 768 k-points): 45 s on 4 vCPUs (Intel Xeon).", "r²SCAN single point (9 atoms, 384 k-points): 43 s on 4 vCPUs (Intel Xeon).", "Together these used 8.5 vCPU-minutes."]}}